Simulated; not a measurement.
{"formula": "SrHgRuO5", "space_group": "P6_3/m", "property": "orbital make-up of the electronic states", "method": {"name": "r²SCAN, with Löwdin's projections of the states", "program": "our DFT code", "known_error": "In our tests on 61 crystals, our DFT code and VASP agreed within 0.05 eV on a centre and 1 point on a share nine times in ten, but another choice of orbitals often changes a share by 10 to 60% of itself, and typically moves a centre by 0.1 eV, or by 0.3 for an early metal's d and 0.7 for a metal's p."}, "notes": ["Our DFT code projects the states on free atoms' orbitals, made orthogonal by Löwdin's method, and our own script averages over energy, so counts and shares are approximate.", "A shell's centre is the mean energy of the middle 80% of its filled states, over all its element's atoms, and its marks are the means around their 10% and 90% points. Its count includes its share of the bonds, so a formally empty shell has one too.", "What a shell has below the lowest energy that is counted, as in the 2s bands of N, O and F, is left out, so its count can be short.", "Energies are from the valence-band top, and states are counted down to −12 eV, or −17 for Hg 5d. A shell may have gaps between its marks, so its centre is a mean and needn't be a level. Weight in a distant band can pull a mark far out, and the centre too.", "The shares of the highest filled and the lowest empty state are means over any states that are degenerate with them. Those within 0.3 eV can differ, since a flatter band nearby can outweigh that state.", "The rest of the states lies in shells that aren't named, such as most elements' outer s, or in no orbital, as between the atoms. Most metals' empty p shells aren't projected on, so their neighbours' counts and shares take in part of that weight.", "The empty d shell of Sr is projected on for the shares, and not for the counts.", "The d shell of Sr is wide enough to take in part of the neighbours' states, so its weight in the filled states can be too high.", "These states are calculated without spin–orbit coupling, which would split Hg 5d.", "The remaining notes are on the crystal's structure and ground state.", "The magnetic orders were compared without spin–orbit coupling, which is strong on Ru, and can change which is lowest.", "r²SCAN can choose the wrong magnetic order, or give one to a crystal that really has none."], "caution": "The crystal's structure or ground state is in some doubt; see the notes after the results.", "structure": {"cell": {"a": 10.044, "c": 8.001}, "sites": [["Sr", "2b", 0, 0, 0], ["Sr", "4f", "1/3", "2/3", 0.0159], ["Hg", "6h", 0.3237, 0.0121, 0.25], ["Ru", "6h", 0.0188, 0.666, 0.25], ["O", "6h", 0.1268, 0.5442, 0.25], ["O", "6h", 0.2009, 0.1241, 0.25], ["O", "6h", 0.506, 0.3439, 0.25], ["O", "12i", 0.1151, 0.751, 0.0619]], "relaxed_in": "r²SCAN", "starting_structure": "a calculated one from the Materials Cloud three-dimensional crystals database, as copied in the data set Massive Atomic Diversity"}, "values": {"filled_shells": {"Hg 5d": {"electrons_per_atom": 9.7, "centre_eV": -5.59, "lower_mark_eV": -6.7, "upper_mark_eV": -3.1}, "Ru 4d": {"electrons_per_atom": 5.4, "centre_eV": -4.98, "lower_mark_eV": -6.6, "upper_mark_eV": -0.5}, "O 2p": {"electrons_per_atom": 4.9, "centre_eV": -3.02, "lower_mark_eV": -6.2, "upper_mark_eV": -0.9}}, "shares_within_0.3_eV_of_the_valence_band_top_percent": {"O 2p": 54, "Ru 4d": 39, "Sr 4d": 2, "Hg 5d": 1, "the rest": 4}, "shares_within_0.3_eV_of_the_conduction_band_bottom_percent": {"Ru 4d": 52, "O 2p": 39, "Sr 4d": 2, "Hg 5d": 1, "the rest": 7}, "shares_of_the_highest_filled_state_percent": {"O 2p": 56, "Ru 4d": 37, "Sr 4d": 3, "Hg 5d": 1, "the rest": 2}, "shares_of_the_lowest_empty_state_percent": {"Ru 4d": 52, "O 2p": 37, "Sr 4d": 2, "Hg 5d": 1, "the rest": 9}}, "ground_state": {"method": "r²SCAN", "program": "our DFT code", "energy_above_hull_meV_per_atom": 0, "magnetic_order": "antiferromagnetic"}, "notes_on_the_results": {"notes": ["The remaining notes are on the crystal's structure and ground state.", "Without a U, the gap in r²SCAN of a compound with moments on an open d shell can be several times too narrow."]}, "run_times": {"this_property": ["Our DFT code, r²SCAN single point with density of states, 2 runs (96 atoms, 3×3×3 k-mesh, 168-point k-mesh for the density of states, spin-polarised): 27 to 30 min each on 16 vCPUs (AMD EPYC).", "Of these, the runs added for the analysis of the shells (methods run: r²SCAN) used 7.2 vCPU-hours.", "Of these, the runs added for the analysis of the band edges (methods run: r²SCAN) used 7.9 vCPU-hours.", "A calculation may also rest on runs that weren't added for it."]}}